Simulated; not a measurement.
{"formula": "BiAuSeS", "space_group": "R3m", "property": "Raman spectrum", "method": {"name": "harmonic modes at Γ, from force constants by displacements in r²SCAN+rVV10, and Born charges and Raman tensors by perturbation theory in r²SCAN, with Placzek's formula for a powder's areas at 532 nm and 300 K, off resonance", "program": "The DFT code, with our own scripts for the modes, their symmetries and their areas", "known_error": "In our tests on 40 insulators, half of 110 measured Raman lines were met within 1.4%, and nine in ten within 7%; the line of largest area was the one that is measured strongest in 8 of 10 crystals (whose spectra we took from memory), and no efficiency was set against a measured one."}, "notes": ["Strongest means of largest area. Widths aren't calculated, and a narrow line may stand taller.", "Only a few kinds of bond are examined in naming a mode's motion, so it may also stretch others.", "The vibrations are calculated without spin–orbit coupling, which can shift them with such heavy atoms.", "Stability away from Γ wasn't calculated.", "The remaining notes are on the crystal's structure and ground state.", "Without spin–orbit coupling, the gap in r²SCAN+rVV10 of a compound of Pb, Bi or Po can be far wider than the real one, as it is in PbTe and Bi₂Te₃.", "With spin–orbit coupling a gap in r²SCAN+rVV10 is usually too narrow, so it needn't be nearer the real one than the gap without."], "caution": "Some of these results are doubtful; see the notes after them.", "values": {"lines_allowed_by_symmetry": 6, "strongest_line_cm-1": 378, "strongest_line_percent_of_area": 53, "strongest_line_efficiency_1e-9_per_cm_per_sr": 3000, "total_efficiency_1e-9_per_cm_per_sr": 5600, "lines": [{"frequency_cm-1": 37, "symmetry": "E", "area_percent_of_strongest": null, "kinetic_energy_and_motion": "Au 57%, Bi 42%"}, {"frequency_cm-1": 125, "symmetry": "A1", "area_percent_of_strongest": 6, "kinetic_energy_and_motion": "Bi 57%, Au 39%"}, {"frequency_cm-1": 126, "symmetry": "E", "area_percent_of_strongest": 5, "kinetic_energy_and_motion": "Se 81%, Bi 15%"}, {"frequency_cm-1": 192, "symmetry": "E", "area_percent_of_strongest": "<1", "kinetic_energy_and_motion": "S 93%"}, {"frequency_cm-1": 251, "symmetry": "A1", "area_percent_of_strongest": 79, "kinetic_energy_and_motion": "Se 81%, Au 16%; stretches Au–Se"}, {"frequency_cm-1": 378, "symmetry": "A1", "area_percent_of_strongest": 100, "kinetic_energy_and_motion": "S 92%; stretches Au–S"}], "optical_modes_by_where_symmetry_allows_them": {"Raman and infrared": "3A1 + 3E"}, "mean_electronic_permittivity": 9.52}, "structure": {"cell": {"a": 4.242, "c": 22.924}, "sites": [["Bi", "3a", 0, 0, 0], ["Au", "3a", 0, 0, 0.4933], ["Se", "3a", 0, 0, 0.5974], ["S", "3a", 0, 0, 0.3946]], "relaxed_in": "r²SCAN+rVV10", "starting_structure": "a calculated one from the Alexandria database"}, "ground_state": {"method": "r²SCAN+rVV10", "program": "dft", "energy_above_hull_meV_per_atom": 126, "magnetic_order": "none"}, "notes_on_the_results": {"notes": ["Its lines under 50 cm⁻¹ aren't counted among the strongest, in the shares or in the efficiencies. They lie close to the laser's own line, and their areas go nearly as the inverse square of an unsure frequency. As calculated, and in percent of the strongest line above 50 cm⁻¹, the area is 2 at 37 cm⁻¹.", "The line at 251 cm⁻¹ is 79% as strong as the strongest, so the calculation's error could make them change places.", "In the vibration at 378 cm⁻¹, with the largest move of an atom taken as 0.1 Å, the first-order changes of length include +0.11 Å for Au–S (2.26 Å long) and −0.05 Å for Bi–S (2.82 Å long).", "With a least direct gap of only 1.65 eV in r²SCAN+rVV10, the Raman strengths are rough, and in our test a gap of 1.2 eV gave ZnO the wrong strongest line. They grow fast as a gap narrows, so any error in the gap shows in them, and a laser of 2.33 eV that is near the real gap, or above it, gives other strengths, by resonance.", "Polar modes are given at their transverse frequencies, with only the Raman area that is scattered within about 15 cm⁻¹ of those. Their longitudinal and oblique waves scatter at other frequencies, up to 383 cm⁻¹, and are left out of the lines, the total and the shares."]}, "run_times": {"this_property": ["r²SCAN+rVV10 finite-difference Γ-point phonons with their ground state (4 atoms, 196 k-points): 25 s on 16 vCPUs (Intel Xeon).", "r²SCAN DFPT permittivity and Born charges with their ground state (4 atoms, 196 k-points, further k-points of its own for the field's response): 42 s on 4 vCPUs (AMD EPYC).", "r²SCAN DFPT Raman tensors and χ⁽²⁾ with their ground state (4 atoms, 81 k-points, 1,024-point k-mesh for the density and further k-points of its own for the field's response): 2.7 min on 16 vCPUs (Intel Xeon).", "Together these used 53 vCPU-minutes."]}}